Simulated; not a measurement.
{"fragment": "Ni(CH2CHCH)", "formula": "NiC3H4", "face": "NiSi(010)", "about": "Part of a network of reactions for the thermal atomic layer deposition of NiSi on itself. The slab was cut from the crystal at rev-vdW-DF2's lattice (a = 5.156, b = 3.364, c = 5.600 Å), and is 6.7 Å thick, with its lowest 40% of atoms held and Ni and Si outermost. In rev-vdW-DF2 its surface energy is 16% above that of the lowest face that was tried, (111), at chemical potentials midway between those of the film's equilibria with its two neighbouring solids. In rev-vdW-DF2's tests of this slab with Cl, CO and an adatom, a finer k-mesh than the energies' moved an energy of adsorption by up to 0.01 eV (0.9%), a wider cell (where the site was the same) by 0.05 eV (3.9%), and more held layers by 0.03 eV (2.3%), where the percentages are of those energies' mean size. Large adsorbates in the wide cell also shift the top atoms sideways, by up to 0.5 Å, which those tests don't cover. ", "method": "Plane-wave PAW DFT. rev-vdW-DF2 made the structures and vibrations, from starts that learned potentials proposed, and r²SCAN+rVV10, optB88-vdW and RPBE are single points on those structures. optB88-vdW is close kin to rev-vdW-DF2, so their agreement shows little, and RPBE has no dispersion, so it binds large fragments too weakly. A star marks what is adsorbed. Each fragment is alone in its cell on a clean face, where a film that grows is crowded and rough. Energies are electronic, with no zero-point energy unless they say so. The slab is Ni40Si40, with its lowest 32 atoms held, in a cell of 1.16 nm² by 22.5 Å, with a dipole correction. Its k-mesh is 2×2 shifted for structures and 3×3 shifted for energies, which are extrapolated from a Gaussian smearing of 0.2 eV. Each energy had a search for lower electronic states. rev-vdW-DF2's also tested for a magnet, and the other methods have spin only where it found one. Free molecules and solids were relaxed in rev-vdW-DF2 too, in cells and meshes of their own, and each method has one cutoff for them and the slab. Atoms count as bonded within 1.22 times the sum of their covalent radii plus 0.1 Å, and hollows of different stacking aren't told apart. Wavenumbers are with the slab held still, so by the reduced mass the stretch of a bond to one of its atoms is too low, by up to about half where that atom is much the lighter.", "search": "The learned potential PET-MAD relaxed 112 starts, which were made by docking it at random sites. It then tried 64 changes to the lowest. Another learned potential relaxed 144 more starts. DFT relaxed 5 of the proposed structures.", "known_errors": ["Against 9 binding energies of H, O and small molecules on Ru, Rh and Ir, derived from measurements, the mean absolute error was 0.33 eV (29% of the mean size) in rev-vdW-DF2, 0.49 (43%) in r²SCAN+rVV10, 0.33 (29%) in optB88-vdW and 0.29 (25%) in RPBE. In rev-vdW-DF2, all of them were too strong. RPBE's error is mostly that of NH₃ and two alkanes, which it binds too weakly or not at all. In rev-vdW-DF2, 7 differences between them of over 0.2 eV (0.61 on average) were 25% off, and 100% had the right sign. So rev-vdW-DF2 missed our pass mark (0.2 eV and 25%, with differences under 50% off and 85% right in sign). Trends between faces are barely tested. No measured case had a halogen, a precursor or a large ligand, or was on Mo or a compound.", "In all 26 whole reactions that were checked against tabulated enthalpies (of metal halides, carbonyls and RuO₄), all four methods put the way from the gaseous precursor to the film too far uphill, by a mean 1.6 to 1.9 eV a molecule (47% to 57% of the mean size). Their spread doesn't show this error, and how it's shared among the steps is unknown.", "A random 75 early fragments were searched again, about three times as hard and from another seed. In rev-vdW-DF2 that found a state over 0.1 eV lower (3% of a mean formation energy) in 6 of them, by at most 0.8 eV. The larger ones among them had had about 50 to 65 starts on PET-MAD, where later ones have 112."], "first_starts_that_became_something_else_on_PET-MAD": {"Ni(cyclo[CH2CHCH])*": 1, "Ni* + CH2CHCH*": 1}, "formation_energy_eV": {"reaction": "Ni(solid) + 3 CH4(g) → Ni(CH2CHCH)* + 4 H2(g)", "rev-vdW-DF2": 1.84, "r²SCAN+rVV10": 1.95, "optB88-vdW": 1.89, "RPBE": 2.75, "range": "0.91 eV, 43% of their mean size (0.11 eV without RPBE)", "signs": "agree"}, "in_rev-vdW-DF2": {"bonded": "Ni to 4 Ni and 3 Si; C to 1 Si (×2)", "bonds_to_the_slab_Å": {"Ni1–Si(s)": [2.2, 2.31, 2.36], "Ni1–Ni(s)": [2.4, 2.6, 2.66, 2.68], "C2–Si(s)": [1.88], "C6–Si(s)": [1.92]}, "own_bonds_Å": {"Ni1–C2": 2.05, "C2–H3": 1.1, "Ni1–C4": 2.34, "C2–C4": 1.39, "C4–H5": 1.1, "C4–C6": 1.5, "C6–H7": 1.1, "C6–H8": 1.1}, "bader_charge_e": -1.48, "bader_charges_e": {"Ni1": -0.13, "C2": -0.8, "H3": 0.04, "C4": -0.07, "H5": 0.04, "C6": -0.62, "H7": 0.03, "H8": 0.03}, "work_function_eV": {"clean": 5.01, "with_it": 4.61}, "d_band_centre_of_the_bonded_atoms_when_clean_eV": -2.02, "largest_move_of_a_slab_atom_Å": 0.5, "poses_and_their_eV_above_it_on_the_structures_mesh": [["Ni to 4 Ni and 3 Si; C to 1 Si (×2)", 0.0], ["Ni to 4 Ni and 3 Si; C to 1 Ni; C to 1 Si", 0.07], ["Ni to 3 Ni and 4 Si; C to 1 Si; C to 1 Ni; H to 1 Ni", 0.3], ["Ni to 3 Ni and 4 Si; C to 1 Si (×2)", 0.31], ["Ni to 3 Ni and 3 Si; C to 1 Ni and 1 Si; C to 1 Ni (×2)", 0.41]], "structure_Å": "Ni1 0.00 0.00 0.52; C2 1.49 -0.45 1.85; H3 1.69 0.44 2.46; C4 0.56 -1.36 2.34; H5 0.00 -1.09 3.24; C6 0.50 -2.79 1.90; H7 1.51 -3.24 1.93; H8 -0.16 -3.38 2.55; Si(s) -0.95 0.13 -1.59; Ni(s) 1.32 1.10 -1.52; Ni(s) 0.74 -1.44 -1.52; Si(s) 2.28 -0.47 0.15; Si(s) -0.12 2.15 0.04; Ni(s) -2.31 1.19 -0.13; Ni(s) -1.96 -1.29 0.04; Si(s) -0.21 -2.84 0.12"}, "run_times": ["a search for a fragment's poses with the learned potential PET-MAD (88 atoms): 626 s on 16 vCPUs (AMD EPYC).", "relaxations with a learned potential, and not DFT (88 atoms): 29 s on one shared H100.", "rev-vdW-DF2 relaxation of a slab, 6 runs (80 to 88 atoms): 40 to 419 s each on 16 vCPUs (AMD EPYC, Intel Xeon).", "rev-vdW-DF2 single point on a slab, with a search for lower electronic states, 4 runs (80 to 88 atoms): 25 to 501 s each on 16 vCPUs (AMD EPYC, Intel Xeon).", "r²SCAN+rVV10 single point on a slab, with a search for lower electronic states, 2 runs (80 to 88 atoms): 156 to 243 s each on 16 vCPUs (AMD EPYC, Intel Xeon).", "optB88-vdW single point on a slab, with a search for lower electronic states, 2 runs (80 to 88 atoms): 48 to 61 s each on 16 vCPUs (AMD EPYC, Intel Xeon).", "RPBE single point on a slab, with a search for lower electronic states, 2 runs (80 to 88 atoms): 28 to 47 s each on 16 vCPUs (AMD EPYC).", "rev-vdW-DF2 force constants of an adsorbate by finite differences in the DFT code, 2 runs (88 atoms): 397 to 565 s each on 16 vCPUs (AMD EPYC, Intel Xeon)."]}